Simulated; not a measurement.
{"material": "TiGa₃ on In₂AsP(001)", "family": "metallic compounds on III–V and II–VI semiconductors", "design": {"semiconductor": "In2AsP", "face": "(001)", "contact": "TiGa3"}, "name": "TiGa₃ on In₂AsP(001)", "semiconductor": "In2AsP", "semiconductor_face": "(001)", "contact": "TiGa3", "contact_structure": "relaxed from COD 1533859", "contact_space_group": "I4/mmm", "spin": "none, so any magnetic order is left out", "terminating_element": null, "segregated_element": null, "method": "Periodic cells of alternating semiconductor and contact, each with two interfaces and its own orientation of the contact, which takes the strain. The learned potential PET-MAD chose each cell's endings and arrangement. Our DFT code then relaxed all but the semiconductor's middle in r²SCAN (PAW, 480 eV). A barrier joins r²SCAN's Fermi level to the bulk's HSE06 band edges through the electrostatic potential in that middle, with spin–orbit coupling in the valence edge. It and the interface energy are means of the cell's two interfaces. The interface energy is against the bulk semiconductor and the strained contact, whose strain energy is the learned potential's, at the chemical potentials given, which are in the middle of any range that is left free, and against the pure element for any added atoms. That with no reservoir has each cell at the potentials that favour it least, of those that the two crystals allow with the difference between the two mixed elements held as given. A relaxation has settled once its forces are under 0.12 eV/Å and the next step promises under 0.03 eV, or once they are under 0.35 eV/Å and two steps have gained under 0.03 eV.", "check_against_measurements": {"summary": "This method failed its comparison with measurements on such contacts. Against 47 published barriers of cleanly laid contacts on III–V crystals, nearly all pure metals and two on an antimony-covered face, it was 0.30 eV off (root mean square), and 0.19 eV too low on average. The difference between two contacts on one crystal was 0.22 eV off, which is worse than the 0.17 eV of predicting none, though the difference between two semiconductors under one metal did beat that. These compounds, the ordered alloys and interface energies are unchecked. So these values are this method's, and aren't known to be a real contact's.", "properties": {}}, "notes": ["arsenic's chemical potential is against its layers as r²SCAN relaxed them, which lie much further apart than in grey arsenic", "every interface is clean and at 0 K; the search lets the outer 3 to 4 Å of each crystal mix, which for a reactive metal can take up most or all of the contact, as that may be only 11 Å thick", "the search is short and can miss the lowest arrangement, and the barriers have no image lowering or band bending", "the k-mesh is shifted to leave out the zone's centre, so states at a band's very edge aren't sampled; a negative barrier means that the Fermi level lies in the band, and its size is rough", "VASP supplied the band edges' small steps from the k-mesh to the true extrema, and the spin–orbit shift", "the two mixed elements' chemical potentials differ as the energies of formation of InAs and InP do, or as nearly as the contact allows", "In₂AsP is an ordered crystal, which stands for the alloy with equal parts"], "caution": "Some of these results are doubtful; see the notes after them.", "electron_barrier_eV": 0.13, "hole_barrier_eV": 0.62, "hse06_band_gap_eV": 0.75, "interface_energy_J_per_m2": 0.84, "interface_energy_with_no_reservoir_J_per_m2": 1.39, "values_are": "means over the cells", "cells_without_a_result": 0, "barrier_standard_error_eV": 0.14, "barrier_standard_error_is": "from the 0.14 eV by which such a contact's cells usually scatter", "chemical_potentials_against_the_elements_eV": {"In": -0.37, "As": -0.39, "P": -0.37, "Ti": -0.8, "Ga": -0.27}, "cells": [{"contact_face": "(001)", "contact_strains_percent": [1.0, 1.0], "area_angstrom2": 72.2, "formula": "As20Ga47In36P20Ti20", "electron_barrier_eV": 0.13, "hole_barrier_eV": 0.62, "interface_energy_J_per_m2": 0.84, "k_mesh": [4, 4, 1], "largest_force_eV_per_angstrom": 0.092, "relaxation_settled": true, "thickest_mixed_layer_angstrom": 1.6, "contact_atoms": 67, "contact_atoms_over_3.6_angstrom_from_the_semiconductors": 37, "structure_from_the_learned_potential": {"lattice_angstrom": [[8.495, 0.0, 0.0], [0.0, 8.496, 0.0], [3.674, 0.8, 43.272]], "species": ["Ga", "Ga", "Ga", "Ga", "Ga", "Ga", "Ga", "Ga", "Ga", "Ga", "Ti", "Ti", "Ga", "Ti", "Ga", "Ti", "Ti", "P", "P", "P", "P", "In", "In", "In", "In", "As", "As", "As", "As", "In", "In", "In", "In", "P", "P", "P", "P", "In", "In", "In", "In", "As", "As", "As", "As", "In", "In", "In", "In", "P", "P", "P", "P", "In", "In", "In", "In", "As", "As", "As", "As", "In", "In", "In", "In", "P", "P", "P", "P", "In", "In", "In", "In", "As", "As", "As", "As", "In", "In", "In", "In", "P", "P", "P", "P", "In", "In", "In", "In", "As", "Ga", "As", "As", "As", "Ga", "Ti", "Ti", "Ga", "Ti", "Ti", "Ti", "Ga", "Ga", "Ga", "Ga", "Ga", "Ga", "Ga", "Ga", "Ga", "Ga", "Ga", "Ga", "Ti", "Ti", "Ti", "Ti", "Ti", "Ga", "Ga", "Ga", "Ga", "Ga", "Ga", "Ga", "Ga", "Ga", "Ga", "Ga", "Ga", "Ga", "Ga", "Ga", "Ti", "Ti", "Ti", "Ti", "Ti", "Ga", "Ga", "Ga", "Ga", "Ga"], "cartesian_positions_angstrom": [[3.997, 6.415, -16.977], [1.469, 7.214, -16.909], [3.15, 3.863, -16.913], [4.846, 0.456, -16.908], [8.244, 2.169, -16.888], [6.541, 5.607, -16.86], [2.323, 1.316, -16.847], [5.679, 3.01, -16.823], [0.598, 4.69, -16.809], [7.406, 8.118, -16.794], [3.294, 7.942, -14.824], [4.647, 4.898, -14.805], [0.709, 0.438, -14.738], [1.724, 3.138, -14.673], [7.253, 3.927, -14.646], [6.235, 1.188, -14.659], [8.378, 6.384, -14.605], [2.329, 5.625, -14.338], [5.581, 7.228, -14.178], [3.988, 2.127, -13.956], [8.251, 2.143, -13.342], [8.456, 7.99, -12.096], [4.253, 4.324, -12.099], [8.469, 4.776, -12.063], [4.298, 0.055, -12.042], [2.106, 8.486, -10.564], [2.115, 4.262, -10.548], [6.404, 0.01, -10.481], [6.37, 4.246, -10.497], [6.351, 6.36, -8.934], [6.385, 2.146, -8.937], [2.141, 6.372, -8.956], [2.11, 2.132, -8.983], [8.495, 6.372, -7.501], [8.495, 2.124, -7.501], [4.247, 6.372, -7.501], [4.247, 2.124, -7.501], [0.0, 0.0, -6.048], [8.495, 4.248, -6.048], [4.247, 0.0, -6.048], [4.247, 4.248, -6.048], [6.371, 8.496, -4.501], [6.371, 4.248, -4.501], [2.124, 8.496, -4.501], [2.124, 4.248, -4.501], [6.371, 6.372, -2.952], [6.371, 2.124, -2.952], [2.124, 6.372, -2.952], [2.124, 2.124, -2.952], [8.495, 6.372, -1.5], [8.495, 2.124, -1.5], [4.247, 6.372, -1.5], [4.247, 2.124, -1.5], [0.0, 0.0, -0.047], [8.495, 4.248, -0.047], [4.247, 0.0, -0.047], [4.247, 4.248, -0.047], [6.371, 8.496, 1.5], [6.371, 4.248, 1.5], [2.124, 8.496, 1.5], [2.124, 4.248, 1.5], [6.371, 6.372, 3.048], [6.371, 2.124, 3.048], [2.124, 6.372, 3.048], [2.124, 2.124, 3.048], [8.495, 6.372, 4.501], [8.495, 2.124, 4.501], [4.247, 6.372, 4.501], [4.247, 2.124, 4.501], [0.0, 0.0, 5.954], [8.495, 4.248, 5.954], [4.247, 0.0, 5.954], [4.247, 4.248, 5.954], [6.371, 8.496, 7.501], [6.371, 4.248, 7.501], [2.124, 8.496, 7.501], [2.124, 4.248, 7.501], [6.449, 6.387, 8.978], [6.382, 2.102, 9.078], [2.116, 6.374, 9.049], [2.082, 2.123, 9.08], [4.345, 6.349, 10.35], [8.463, 6.526, 10.517], [4.236, 2.115, 10.531], [8.464, 2.023, 10.64], [0.078, 4.307, 11.781], [3.847, 8.414, 11.802], [4.506, 4.296, 11.899], [8.183, -0.004, 12.384], [2.269, 4.852, 13.161], [2.01, 7.289, 13.4], [6.647, 4.5, 13.662], [5.691, 8.186, 13.717], [1.716, 2.083, 15.02], [0.092, 5.652, 15.41], [5.97, 6.345, 15.504], [4.116, 1.187, 15.559], [5.067, 3.686, 15.546], [7.831, 3.018, 15.587], [0.87, 8.261, 15.604], [2.502, 4.454, 15.621], [3.358, 7.112, 15.719], [6.84, 0.557, 15.737], [6.845, 4.666, 17.674], [7.669, 7.225, 17.705], [5.108, 8.053, 17.72], [4.297, 5.46, 17.728], [5.961, 2.134, 17.741], [1.703, 6.353, 17.747], [2.568, 0.41, 17.767], [0.871, 3.814, 17.768], [3.402, 2.912, 17.77], [0.06, 1.296, 17.791], [0.024, 5.528, 19.892], [5.137, 3.809, 19.886], [1.734, 2.109, 19.923], [6.818, 0.411, 19.895], [3.436, 7.194, 19.899], [7.683, 2.97, 19.922], [4.274, 1.257, 19.937], [0.884, 8.064, 19.929], [5.98, 6.356, 19.901], [2.576, 4.654, 19.907], [6.825, 4.66, 22.066], [3.425, 2.964, 22.068], [0.028, 1.266, 22.067], [5.126, 8.05, 22.067], [1.732, 6.359, 22.069], [0.882, 3.814, 22.067], [5.97, 2.116, 22.065], [2.582, 0.411, 22.076], [7.675, 7.207, 22.062], [4.275, 5.512, 22.068], [0.905, 8.076, 24.208], [5.957, 6.34, 24.2], [2.578, 4.663, 24.227], [7.676, 2.964, 24.21], [4.269, 1.264, 24.222], [0.033, 5.517, 24.256], [5.126, 3.803, 24.25], [1.726, 2.122, 24.257], [6.825, 0.409, 24.232], [3.43, 7.207, 24.285]]}, "structure_relaxed_in_r2scan": {"lattice_angstrom": [[8.495, 0.0, 0.0], [0.0, 8.496, 0.0], [3.702, 0.768, 43.315]], "species": ["Ga", "Ga", "Ga", "Ga", "Ga", "Ga", "Ga", "Ga", "Ga", "Ga", "Ti", "Ti", "Ga", "Ti", "Ga", "Ti", "Ti", "P", "P", "P", "P", "In", "In", "In", "In", "As", "As", "As", "As", "In", "In", "In", "In", "P", "P", "P", "P", "In", "In", "In", "In", "As", "As", "As", "As", "In", "In", "In", "In", "P", "P", "P", "P", "In", "In", "In", "In", "As", "As", "As", "As", "In", "In", "In", "In", "P", "P", "P", "P", "In", "In", "In", "In", "As", "As", "As", "As", "In", "In", "In", "In", "P", "P", "P", "P", "In", "In", "In", "In", "As", "Ga", "As", "As", "As", "Ga", "Ti", "Ti", "Ga", "Ti", "Ti", "Ti", "Ga", "Ga", "Ga", "Ga", "Ga", "Ga", "Ga", "Ga", "Ga", "Ga", "Ga", "Ga", "Ti", "Ti", "Ti", "Ti", "Ti", "Ga", "Ga", "Ga", "Ga", "Ga", "Ga", "Ga", "Ga", "Ga", "Ga", "Ga", "Ga", "Ga", "Ga", "Ga", "Ti", "Ti", "Ti", "Ti", "Ti", "Ga", "Ga", "Ga", "Ga", "Ga"], "cartesian_positions_angstrom": [[3.958, 6.425, -16.998], [1.419, 7.224, -16.963], [3.101, 3.875, -16.916], [4.802, 0.471, -16.916], [8.198, 2.19, -16.917], [6.508, 5.614, -16.893], [2.271, 1.319, -16.876], [5.647, 3.031, -16.844], [0.546, 4.703, -16.833], [7.376, 8.129, -16.799], [3.255, 7.909, -14.823], [4.605, 4.953, -14.789], [0.669, 0.449, -14.741], [1.652, 3.114, -14.682], [7.188, 3.938, -14.578], [6.208, 1.257, -14.69], [8.346, 6.387, -14.618], [2.267, 5.6, -14.381], [5.559, 7.249, -14.187], [3.93, 2.078, -13.982], [8.206, 2.117, -13.29], [8.454, 7.961, -12.109], [4.342, 4.323, -12.099], [8.531, 4.793, -12.091], [4.297, 0.129, -12.07], [2.101, 8.466, -10.564], [2.16, 4.246, -10.557], [6.399, 0.007, -10.489], [6.442, 4.24, -10.486], [6.348, 6.362, -8.943], [6.391, 2.134, -8.938], [2.145, 6.353, -8.964], [2.107, 2.115, -8.99], [8.495, 6.372, -7.501], [8.495, 2.124, -7.501], [4.247, 6.372, -7.501], [4.247, 2.124, -7.501], [0.0, 0.0, -6.048], [8.495, 4.248, -6.048], [4.247, 0.0, -6.048], [4.247, 4.248, -6.048], [6.371, 8.496, -4.501], [6.371, 4.248, -4.501], [2.124, 8.496, -4.501], [2.124, 4.248, -4.501], [6.371, 6.372, -2.952], [6.371, 2.124, -2.952], [2.124, 6.372, -2.952], [2.124, 2.124, -2.952], [8.495, 6.372, -1.5], [8.495, 2.124, -1.5], [4.247, 6.372, -1.5], [4.247, 2.124, -1.5], [0.0, 0.0, -0.047], [8.495, 4.248, -0.047], [4.247, 0.0, -0.047], [4.247, 4.248, -0.047], [6.371, 8.496, 1.5], [6.371, 4.248, 1.5], [2.124, 8.496, 1.5], [2.124, 4.248, 1.5], [6.371, 6.372, 3.048], [6.371, 2.124, 3.048], [2.124, 6.372, 3.048], [2.124, 2.124, 3.048], [8.495, 6.372, 4.501], [8.495, 2.124, 4.501], [4.247, 6.372, 4.501], [4.247, 2.124, 4.501], [0.0, 0.0, 5.954], [8.495, 4.248, 5.954], [4.247, 0.0, 5.954], [4.247, 4.248, 5.954], [6.371, 8.496, 7.501], [6.371, 4.248, 7.501], [2.124, 8.496, 7.501], [2.124, 4.248, 7.501], [6.456, 6.386, 8.992], [6.421, 2.12, 9.082], [2.116, 6.375, 9.063], [2.089, 2.13, 9.087], [4.344, 6.386, 10.363], [8.467, 6.562, 10.529], [4.266, 2.2, 10.509], [8.487, 2.075, 10.669], [0.174, 4.369, 11.821], [3.78, 8.513, 11.714], [4.497, 4.354, 11.943], [8.101, 0.03, 12.402], [2.335, 5.082, 13.263], [1.971, 7.568, 13.347], [6.714, 4.444, 13.693], [5.579, 8.127, 13.677], [1.68, 2.043, 14.989], [0.134, 5.624, 15.33], [5.979, 6.32, 15.501], [4.004, 1.144, 15.569], [5.083, 3.626, 15.507], [7.894, 2.958, 15.668], [0.824, 8.278, 15.637], [2.47, 4.281, 15.669], [3.308, 7.001, 15.578], [6.766, 0.526, 15.655], [6.825, 4.642, 17.662], [7.682, 7.215, 17.737], [5.099, 8.009, 17.691], [4.257, 5.409, 17.744], [5.983, 2.084, 17.793], [1.702, 6.305, 17.756], [2.565, 0.333, 17.8], [0.866, 3.784, 17.83], [3.418, 2.846, 17.812], [0.041, 1.251, 17.846], [0.006, 5.479, 19.918], [5.115, 3.782, 19.922], [1.723, 2.074, 19.941], [6.814, 0.366, 19.926], [3.43, 7.161, 19.911], [7.664, 2.933, 19.939], [4.271, 1.22, 19.924], [0.877, 8.018, 19.954], [5.968, 6.321, 19.868], [2.561, 4.624, 19.937], [6.81, 4.63, 22.086], [3.416, 2.936, 22.102], [0.026, 1.234, 22.095], [5.114, 8.023, 22.078], [1.723, 6.333, 22.092], [0.867, 3.783, 22.102], [5.958, 2.081, 22.081], [2.572, 0.387, 22.1], [7.666, 7.176, 22.071], [4.267, 5.487, 22.084], [0.881, 8.046, 24.251], [5.961, 6.318, 24.246], [2.564, 4.636, 24.26], [7.662, 2.938, 24.246], [4.261, 1.232, 24.258], [0.027, 5.483, 24.256], [5.108, 3.78, 24.288], [1.718, 2.092, 24.313], [6.813, 0.39, 24.221], [3.413, 7.178, 24.288]]}}], "notes_on_the_results": {"notes": ["in cell 1 the two interfaces together are rich in the semiconductor's anions, as the search could choose among a face's endings and add atoms; a real contact with fewer to draw on could have another barrier", "in its cell the two crystals have mixed, so the interface isn't abrupt: the barrier there is that of the mixed layer found, and not of the contact's own crystal and face, and the interface energy includes the heat of that reaction, as far as this thin cell and short search let it go", "the search could add or remove atoms at the chemical potentials given, as if from a reservoir, and the interface energy includes what that gained; had the two crystals been their only source, with pure elements left over or the alloy's proportions shifted, the same cells would give 1.39 J/m², or less if those elements reacted in turn", "along (001) this ordered alloy is a stack of pure planes, and the search tried only three of each face's four endings, so which parent compound's layer meets the contact, and a surplus of up to a plane, may come from that limit or from only a slight preference"]}, "run_times": ["structure search with the learned potential PET-MAD (143 atoms): 993 s on 16 vCPUs (AMD EPYC).", "r²SCAN relaxation in our DFT code (143 atoms): 185 s on 16 vCPUs (AMD EPYC).", "r²SCAN single point in our DFT code (143 atoms): 478 s on 60 vCPUs (Intel Xeon)."]}